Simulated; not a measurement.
{"formula": "BaZrO3", "space_group": "Pm-3m", "property": "band gap", "method": {"name": "HSE06, without phonons or spin–orbit coupling, but for the values that name the coupling", "program": "dft"}, "structure": {"cell": {"a": 4.205}, "sites": [["Ba", "1a", 0, 0, 0], ["Zr", "1b", 0.5, 0.5, 0.5], ["O", "3c", 0, 0.5, 0.5]], "relaxed_in": "r²SCAN", "starting_structure": "a measured one from the Crystallography Open Database"}, "values": {"band_gap_eV": 4.69, "gap_type": "indirect", "valence_top_at": "R", "conduction_bottom_at": "Γ", "least_direct_gap_eV": 4.97, "least_direct_gap_at": "Γ", "band_gap_with_spin_orbit_eV": 4.66}, "measured": ["The measured optical gap is 4.76 eV, assuming an indirect gap, at an unstated temperature, from a Tauc plot of transmission, on a single crystal, taken here to be of the form with space group Pm-3m (Xin et al., CrystEngComm, 2019).", "A measured optical gap includes the effect of vibrations, which usually narrow it, by as much as 1 eV in the widest gaps. The exciton's binding lowers it too, and only some calculations include that. It can lie above a calculated one where the gap is indirect or forbidden, or where it is read from a Tauc plot, which depends on the kind of transition that is assumed.", "Measured: band gap 5.0 eV (perovskite, powder, optical spectroscopy).", "Measured: band gap 4.74 eV (cubic perovskite, UV-visible transmittance).", "Measured: band gap 5.1 eV (powder, UV-vis diffuse reflectance).", "Measured: smallest direct gap 4.89 eV (cubic perovskite, UV-visible transmittance).", "Measured: smallest direct gap 5.3 eV (cubic perovskite, Γ-Γ).", "Measured: smallest direct gap 4.86 eV (cubic perovskite, UV-visible transmittance)."], "ground_state": {"method": "r²SCAN", "program": "dft", "energy_above_hull_meV_per_atom": 0, "band_gap_eV": 3.73, "magnetic_order": "none"}, "notes_on_the_results": {"notes": ["The gap with spin–orbit coupling is HSE06's, less the 0.03 eV that the coupling takes from the gap in r²SCAN on this structure."], "on_the_method": {"known_error": "In our tests on crystals other than halides to which it gave 4 to 6 eV, HSE06 missed 14 measured band gaps by 0.4 eV on average, nearly always too narrow, and 28 edges of absorption by as much, either way."}}, "run_times": {"this_property": ["HSE06 single point with band energies (5 atoms, 5×5×5 k-mesh, bands at 1 k-point): 7 s on 16 vCPUs (Intel Xeon).", "r²SCAN+SOC single point with band energies (5 atoms, 128 k-points, with a search for the band edges): 7 s on 16 vCPUs (Intel Xeon).", "Together these used 3.7 vCPU-minutes.", "Of these, the runs added for a study of the band edges with spin–orbit coupling used 1.9 vCPU-minutes."]}}